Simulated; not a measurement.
{"formula": "Rb3CuHg2F9", "space_group": "C2/m", "property": "band gap", "method": {"name": "HSE06, without phonons or spin–orbit coupling, but for the values that name the coupling", "program": "dft", "known_error": "In our tests on 44 magnetic insulators of 3d metals, HSE06 missed the measured gap, mostly an edge of absorption, by 0.7 eV on average, and was usually too wide."}, "notes": ["Whether the gap is direct is judged in the zone of the magnetic cell, which is twice as large as the crystal's primitive cell and folds its bands.", "Excitations within a partly filled d shell can absorb light far below this gap.", "That is with the moments along c, and is only an estimate, since a magnet's band edges may be other states in the two methods.", "The remaining notes are on the crystal's structure and ground state.", "r²SCAN can choose the wrong magnetic order, or give one to a crystal that really has none."], "caution": "The crystal's structure or ground state is in some doubt; see the notes after the results.", "structure": {"cell": {"a": 10.683, "b": 6.187, "c": 7.599, "beta": 91.31}, "sites": [["Rb", "2a", 0, 0, 0], ["Rb", "4i", 0.339, 0, 0.3265], ["Cu", "2c", 0, 0, 0.5], ["Hg", "4i", 0.3291, 0, 0.8133], ["F", "2b", 0, 0.5, 0], ["F", "4e", 0.25, 0.25, 0], ["F", "4i", 0.1308, 0, 0.6705], ["F", "8j", 0.0936, 0.2381, 0.3592]], "relaxed_in": "r²SCAN", "starting_structure": "a calculated one from the Alexandria database"}, "values": {"band_gap_eV": 2.61, "gap_type": "indirect", "least_direct_gap_eV": 2.98, "band_gap_with_spin_orbit_eV": 2.59, "sizes_of_the_largest_moments_within_atomic_spheres_μB": {"Cu": 0.82}}, "ground_state": {"method": "r²SCAN", "program": "dft", "energy_above_hull_meV_per_atom": 11, "band_gap_eV": 0.62, "band_gap_with_spin_orbit_eV": 0.59, "magnetic_order": "antiferromagnetic"}, "notes_on_the_results": {"notes": ["The gap with spin–orbit coupling is HSE06's, less the 0.02 eV that the coupling takes from the gap in r²SCAN on this structure.", "The remaining notes are on the crystal's structure and ground state.", "The crystal's relaxation began in space group P-3m1 with 15 atoms in the primitive cell, and didn't keep that symmetry.", "Against the structure on which the magnetic orders were first compared, the lowest one's relaxation strains the crystal by up to 1.1% and shifts atoms by up to 0.29 Å."]}, "run_times": {"this_property": ["HSE06 single point with band energies (30 atoms, 24 k-points, bands at 3 k-points, spin-polarised): 1.7 min on 32 vCPUs (Intel Xeon)."]}}